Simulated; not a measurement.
{"formula": "K2Pt(CN)6", "space_group": "P-31m", "property": "lattice thermal conductivity", "of": {"temperature_K": 600}, "method": {"name": "the phonons' Boltzmann equation with three-phonon, four-phonon and isotope scattering, and wave-like tunnelling between branches, on forces from r²SCAN", "program": "The DFT code, phono3py 4.13 and FourPhonon 1.3, with our own scripts for the force constants", "known_error": "In our tests near 300 K, some in PBEsol, crystals that were too anharmonic for this method or had imaginary modes came out at 0.3 to 4 times the measured value."}, "notes": ["Wavevectors q are in the reciprocal axes of the conventional cell.", "The values leave out spin–orbit coupling.", "The remaining notes are on the crystal's structure and ground state.", "The gap in r²SCAN is typically 20 to 30% too narrow, by our tests."], "caution": "Some of these results are doubtful; see the notes after them.", "structure": {"cell": {"a": 7.427, "c": 6.701}, "sites": [["K", "2c", "1/3", "2/3", 0], ["Pt", "1b", 0, 0, 0.5], ["C", "6k", 0.2204, 0, 0.3256], ["N", "6k", 0.3457, 0, 0.2233]], "relaxed_in": "r²SCAN", "starting_structure": "a measured one from the Crystallography Open Database"}, "values": {"conductivity_W_per_m_K": null}, "ground_state": {"method": "r²SCAN", "program": "dft", "energy_above_hull_meV_per_atom": 193, "magnetic_order": "none"}, "notes_on_the_results": {"notes": ["The conductivity isn't settled, since the calculation gives its phonons a mean width of 79.6% of their frequencies, counting none as over 100%, which is too wide for the method, whose limit is 8%. That width may be the method's error, since the crystal has stiff bonds, with phonons up to 2274 cm⁻¹, and where such bonds swing, as in a molecular ion, this method can overstate four-phonon scattering. Without four-phonon scattering, whose calculated rates are unsure once they are so high, the mean width would be 5.4%. The fitted force constants give no imaginary phonon.", "The solution itself came to 1.75 W/(m K), as a mean over directions. That and the figures below may be far off, and count as no values. In our tests, crystals that were too anharmonic mostly came out at 0.4 to 0.9 times their measured conductivities, but CuI at 4 times. The force constants were fitted to the forces in 84 randomly displaced supercells, with Born charges found by perturbation theory with r²SCAN.", "By direction, the solution came to 1.69 W/(m K) in the plane of a and b, and 1.86 along c.", "The heat capacity is 1.64 MJ/(m³ K). In displacements as large as classical thermal motion's, the cubic forces are 22% of the harmonic ones. The strongest bonds set that figure, which says little of a loosely held atom. Over all the modes, most of which carry little heat, the phonons' widths are on average 79.6% of their frequencies, and would be 5.4% without four-phonon scattering. Four-phonon collisions make 80% of the scattering of those that carry the heat.", "Half of the heat is carried by phonons below 25 cm⁻¹, and nine tenths below 66, in a spectrum that reaches 2274 and whose widest gap runs from 496 to 2242. Half is carried by free paths of over 1.7 nm, in modes that hold 0.73% of the heat capacity. Half is carried by phonons that are faster than 2.0 km/s, and half by those that live longer than 0.82 ps. These medians follow whichever modes still carry the heat, so more scattering can raise them.", "By frequency, in steps of 20 cm⁻¹ from zero, the shares of the heat are 32, 48, 8, 4, 3 and 1%, with 4% above 120. By branch, counted from the lowest at each wavevector, the first 6 carry 33, 32, 20, 3, 1 and 3%, and the other 39 together 8%.", "These are the 8 modes with the largest shares of the heat on this mesh of 441 wavevectors, each with its number of equivalent wavevectors, its frequency, speed and lifetime, and their joint share: branch 3 at q = (1/7, 0, 0), ×6, 21 cm⁻¹, 2.7 km/s, 2.4 ps, 7.7%; branch 2 at q = (1/7, 0, 1/9), ×12, 16 cm⁻¹, 2.0 km/s, 2.6 ps, 7.7%; branch 2 at q = (1/7, 0, 0), ×6, 17 cm⁻¹, 2.2 km/s, 3.1 ps, 6.8%; branch 1 at q = (1/7, 0, 1/9), ×12, 11 cm⁻¹, 1.6 km/s, 2.0 ps, 3.9%; branch 3 at q = (1/7, 0, 1/9), ×12, 31 cm⁻¹, 3.0 km/s, 0.60 ps, 3.8%; branch 1 at q = (1/7, 0, 0), ×6, 10 cm⁻¹, 1.4 km/s, 3.6 ps, 3.3%; branch 1 at q = (1/7, 0, 2/9), ×12, 18 cm⁻¹, 2.1 km/s, 1.1 ps, 2.6%; branch 3 at q = (0, 0, 1/9), ×2, 17 cm⁻¹, 3.0 km/s, 2.3 ps, 2.3%. The modes nearest Γ also stand for the longer waves that the mesh misses, so their shares, and those of the lowest frequencies, depend on the mesh. The four-phonon rates are sampled at random, so the lifetime and share of a mode that is scattered mostly that way can be far off.", "It would be 29% higher without four-phonon scattering, the same with one isotope of each element, and the same by relaxation times, which treat every collision as resisting the flow. Tunnelling between modes gives 95% of it, or 1.7 W/(m K), which is left out of the shares of the heat above. In grains of 100 nm, whose walls scatter every phonon, it is 1.75 W/(m K), or 100% as much. That includes 1.7 W/(m K) of tunnelling, which was calculated again with the walls' scattering added to the modes' widths. Of the heat in those grains, tunnelling aside, half is carried below 26 cm⁻¹ and nine tenths below 68, and the lowest three branches carry 84%. With tunnelling, the conductivity within such a grain is 1.69 W/(m K) along a, 1.69 along b and 1.86 along c. Tunnelling isn't calculated again for the mean values without four-phonon scattering and with one isotope of each element, but is held at 1.7 W/(m K).", "By the fitted force constants, the lowest optical mode at Γ is 39 cm⁻¹, with 58% of its kinetic energy on K, 31% on N and 11% on C; and the lowest mode of the waves that double the cell, at L, is 28 cm⁻¹, moving the atoms mostly perpendicular to c, with 54% of its kinetic energy on Pt, 17% on C, 15% on K and 14% on N. Under 40 cm⁻¹ the fit can be off by tens of cm⁻¹, and can hide a weak instability. A mode can be low because its atoms are heavy, so these shares needn't show which atom is held most loosely.", "At 600 K its phonons are strongly damped. Heat then also shifts their frequencies, which is left out, and can change the value by a third or more. The widths and the four-phonon share may be too high, and the conductivity too low, since the crystal has stiff bonds, with phonons up to 2274 cm⁻¹, and where such bonds swing, as in a molecular ion, this method can overstate four-phonon scattering.", "A separate calculation of its harmonic spectrum, by frozen waves, found no imaginary mode at its own wavevectors."]}, "run_times": {"this_property": ["Drawing of randomly displaced supercells: 2 s on 4 vCPUs (AMD EPYC).", "r²SCAN single point, 70 runs: from 6 s (75 atoms, 2 k-points) to 17 s (75 atoms, 4 k-points) on 16 vCPUs (AMD EPYC), summing to 11 min.", "r²SCAN single point, 18 runs: from 8 s (45 atoms, 2 k-points) to 20 s (45 atoms, 4 k-points) on 4 vCPUs (AMD EPYC), summing to 4.7 min.", "r²SCAN DFPT permittivity and Born charges with their ground state (15 atoms, 36 k-points, further k-points of its own for the field's response): 11 s on 16 vCPUs (AMD EPYC).", "phono3py and FourPhonon, phonon Boltzmann transport with three-phonon scattering and randomly sampled four-phonon processes, after a fit of force constants to given forces (15 atoms, 441 three-phonon q-points): 2.2 min on 16 vCPUs (Intel Xeon).", "Together these used 3.7 vCPU-hours."]}}